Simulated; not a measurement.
{"formula": "C12H7Cl2NO6", "space_group": "Pc", "property": "relaxed structure and formation energy", "method": {"name": "r²SCAN+rVV10", "program": "dft", "known_error": "On molecular and organic crystals with hydrogen in our tests, none with a Hubbard U, it put 14 formation energies 0.1 eV per atom below their measured enthalpies, and made volumes 5% too small, on average. Its competing phases and elements may have used any of our builds. Put on one zero, their energies agreed within 0.13 meV per atom in nine of ten, but about one magnetic run in fifty ended in another state."}, "notes": ["The hull is built from a list of measured and predicted phases of these elements, in the same method. Most of those were relaxed by a learned potential and then loosely by DFT, which in a few left the potential's cell as it was.", "The formation energy leaves out zero-point energy, which matters with so much hydrogen, and in our tests those of compounds rich in N–H bonds lay 0.06 to 0.19 eV per atom below their measured enthalpies.", "The cohesive energy is relative to free atoms, and not to free molecules.", "An organic compound can lie far above the hull and still keep, since its bonds change only over high barriers.", "The groups are judged by their atoms' distances, and leave out bonds to metals.", "A label such as C1 counts that element's sites, in the structure's order.", "The formation energy is relative to graphite, H₂ molecules, O₂ molecules, N₂ molecules and Cl₂ molecules.", "Our list of phases has no other structure of this formula, so none was compared."], "caution": "Some of these results are doubtful; see the notes after them.", "structure": {"cell": {"a": 9.436, "b": 6.023, "c": 11.515, "beta": 111.97}, "sites": [["C", "2a", 0, 0.012, 0], ["C", "2a", 0.0347, 0.2098, 0.9372], ["C", "2a", 0.085, 0.4163, 0.3213], ["C", "2a", 0.1502, 0.3572, 1.0037], ["C", "2a", 0.1756, 0.4538, 0.4452], ["C", "2a", 0.434, 0.1219, 0.893], ["C", "2a", 0.436, 0.324, 0.8169], ["C", "2a", 0.5528, 0.0729, 1.0001], ["C", "2a", 0.5683, 0.4593, 0.8559], ["C", "2a", 0.6889, 0.2097, 0.0409], ["C", "2a", 0.6919, 0.4194, 0.9655], ["C", "2a", 0.9492, 0.2525, 0.8121], ["H", "2a", 0.0941, 0.2723, 0.2684], ["H", "2a", 0.2195, 0.3265, 0.1012], ["H", "2a", 0.2448, 0.0695, 0.7649], ["H", "2a", 0.2634, 0.3359, 0.4956], ["H", "2a", 0.8538, 0.2338, 0.4623], ["H", "2a", 0.8609, 0.1422, 0.753], ["H", "2a", 0.9108, 0.4672, 0.6643], ["O", "2a", 0.0737, 0.0367, 0.6087], ["O", "2a", 0.3087, -0.0022, 0.3463], ["O", "2a", 0.3178, 0.3574, 0.7248], ["O", "2a", 0.8033, 0.1663, 0.1323], ["O", "2a", 0.8102, 0.4606, 0.5116], ["O", "2a", 0.8808, 0.097, 0.4241], ["N", "2a", 0.9765, 0.4367, 0.7591], ["Cl", "2a", 0.5499, 0.1556, 0.589], ["Cl", "2a", 0.5652, 0.3118, 0.2653]], "relaxed_in": "r²SCAN+rVV10", "before_relaxation": {"source": "a measured one from the Crystallography Open Database", "space_group": "Pc", "cell": {"a": 10.771, "b": 5.43, "c": 12.914, "beta": 119.58}, "sites": [["C", "2a", 0, 0.0229, 0], ["C", "2a", 0.0356, 0.2128, 0.9343], ["C", "2a", 0.0964, 0.4412, 0.3108], ["C", "2a", 0.16, 0.3508, 0.9918], ["C", "2a", 0.1891, 0.473, 0.4289], ["C", "2a", 0.4443, 0.1032, 0.8825], ["C", "2a", 0.4505, 0.305, 0.8055], ["C", "2a", 0.553, 0.0574, 0.991], ["C", "2a", 0.5773, 0.4495, 0.8508], ["C", "2a", 0.684, 0.2039, 0.0382], ["C", "2a", 0.692, 0.4178, 0.963], ["C", "2a", 0.9452, 0.2527, 0.8148], ["H", "2a", 0.1155, 0.3248, 0.2677], ["H", "2a", 0.2236, 0.3252, 0.0722], ["H", "2a", 0.2669, 0.038, 0.765], ["H", "2a", 0.2713, 0.3775, 0.4671], ["H", "2a", 0.8529, 0.222, 0.467], ["H", "2a", 0.8616, 0.1617, 0.7743], ["H", "2a", 0.9229, 0.464, 0.674], ["O", "2a", 0.0693, 0.0075, 0.6066], ["O", "2a", 0.3215, 0.0225, 0.3328], ["O", "2a", 0.344, 0.3309, 0.7075], ["O", "2a", 0.7884, 0.1631, 0.1345], ["O", "2a", 0.8064, 0.4548, 0.5144], ["O", "2a", 0.8847, 0.0992, 0.4274], ["N", "2a", 0.9776, 0.4224, 0.7567], ["Cl", "2a", 0.5479, 0.1761, 0.5799], ["Cl", "2a", 0.5797, 0.3163, 0.2598]]}}, "values": {"formation_energy_eV_per_atom": -0.421, "energy_above_hull_meV_per_atom": 274, "cohesive_energy_eV_per_atom": 5.18, "band_gap_eV": 1.47, "gap_is_direct": true, "least_direct_gap_eV": 1.47, "density_g_per_cm3": 1.82, "volume_Å3_per_atom": 10.84, "magnetic_order": "none", "covalent_groups_of_non_metals_per_formula_unit": {"C6H6NO2": 1, "C6HCl2O4": 1}, "dimensions_of_bonding": 0, "is_polar": true, "nearest_neighbours_Å": {"H–O": 0.99, "H–N": 1.05, "C–H": 1.08, "C–O": 1.22, "C–C": 1.35, "C–Cl": 1.72}, "neighbours": {"C1": "2 O at 1.22 and 1.31 Å (126° apart) and 1 C at 1.49 Å", "C2": "3 C (2 at 1.39 and 1 at 1.49 Å)", "C3 and C12": "1 H at 1.08 Å, 1 N at 1.34 Å and 1 C at 1.38 to 1.39 Å (N–C–C 119 to 120°)", "C4 and C5": "1 H at 1.08 Å and 2 C at 1.38 to 1.39 Å (C–C–C 119 to 120°)", "C6, C7, C10 and C11": "1 O at 1.22 to 1.32 Å and 2 C at 1.35 to 1.54 Å", "C8 and C9": "2 C at 1.35 to 1.45 Å (120 to 122° apart) and 1 Cl at 1.72 Å", "H1, H2, H4 and H6": "1 C at 1.08 Å", "H3": "1 O at 0.99 Å, facing 1 O at 1.93 Å (O–H···O 147°)", "H5": "1 O at 1.01 Å, facing 1 O at 1.59 Å (O–H···O 175°)", "H7": "1 N at 1.05 Å, facing 1 O at 1.66 Å (N–H···O 168°)", "O1, O3, O4 and O5": "1 C at 1.22 to 1.27 Å", "O2 and O6": "1 H at 0.99 to 1.01 Å and 1 C at 1.31 to 1.32 Å", "N": "1 H at 1.05 Å and 2 C at 1.34 Å (C–N–C 123°)", "Cl1 and Cl2": "1 C at 1.72 Å"}, "lowest_mixture_of_other_formulas": [{"formula": "C", "share_of_atoms": 0.339}, {"formula": "CO2", "space_group": "Pa-3", "share_of_atoms": 0.268, "formation_energy_eV_per_atom": -1.384, "structure_is_from": "the Materials Project"}, {"formula": "NH4Cl", "space_group": "P-43m", "share_of_atoms": 0.214, "formation_energy_eV_per_atom": -0.706, "structure_is_from": "the Materials Project"}, {"formula": "(H3O)Cl", "space_group": "R3m", "share_of_atoms": 0.179, "formation_energy_eV_per_atom": -0.969, "structure_is_from": "the Materials Project"}], "energy_above_that_mixture_meV_per_atom": 274}, "measured": ["The calculation began from the structure of COD 2207597 (Tabuchi et al., Acta Crystallographica E, 2005, doi:10.1107/S1600536805037591)."], "notes_on_the_results": {"notes": ["DFT reaches this structure both by itself and after a learned potential has taken the relaxation's first steps. No distortion of lower symmetry was looked for, except any that an order of spins or orbitals brings, so the crystal may be unstable against one.", "The crystal's relaxation moved far from the starting structure.", "Its volume ends 8% smaller and its cell's a ends 12% shorter than in the measured structure from which it began. The calculation leaves out thermal and zero-point expansion.", "The strongest bonds, judged by their lengths, form separate C₆H₆O₂N and C₆HO₄Cl₂ groups, and the shortest contact between those is H–O at 1.59 Å. Between atoms other than H it is O–O at 2.60 Å.", "No moments survive from a start with parallel spins.", "The band gap is direct, at Γ.", "In our tests on crystals of molecules, so narrow a gap in r²SCAN+rVV10 was typically 25 to 40% narrower than HSE06's, which may itself be too narrow."]}, "run_times": {"relaxation_and_ground_state": ["The learned potential PET-MAD, first guess at the structure, which DFT may not use (56 atoms): 45 s on 4 vCPUs (AMD EPYC).", "r²SCAN+rVV10 single point, 2 runs (56 atoms, spin-polarised): 14 s (16 k-points) and 30 s (18 k-points) on 16 vCPUs.", "r²SCAN+rVV10 relaxation, 5 runs (56 atoms): from 8 s (12 k-points, 2 steps) to 34 s (16 k-points, 17 steps) on 16 vCPUs (AMD EPYC), summing to 97 s.", "r²SCAN+rVV10 single point with band energies, 2 runs (56 atoms, 16 k-points): 16 s (bands at 21 k-points) and 22 s (bands at 55 k-points) on 16 vCPUs (AMD EPYC).", "Together these used 51 vCPU-minutes."]}}